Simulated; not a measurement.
{"formula": "Ni4AlGe", "space_group": "Pmc2_1", "property": "plasma frequency and Fermi velocity", "method": {"name": "r²SCAN", "program": "The DFT code and BoltzTraP2 26.3.1", "known_error": "In our tests on 28 metals, its plasma frequencies missed the measured ones by 13% in the median and were mostly too high, most of all in the magnets Fe and FeSn, at 1.7 and 2.6 times the measured."}, "notes": ["BoltzTraP2 interpolated the bands from 630 irreducible k-points. The sums over the Fermi surface are at 300 K, without spin–orbit coupling. The plasma frequency is Drude's, unscreened. All electrons are taken to have one mean free path λ, which isn't calculated. Correlations that make electrons heavier are left out."], "structure": {"cell": {"a": 3.76, "b": 7.288, "c": 4.96}, "sites": [["Ni", "2a", 0, 0.0312, 0], ["Ni", "2a", 0, 0.3131, 0.3928], ["Ni", "2b", 0.5, 0.1784, 0.7144], ["Ni", "2b", 0.5, 0.4797, 0.1256], ["Al", "2a", 0, 0.3589, 0.8706], ["Ge", "2b", 0.5, 0.1513, 0.2361]], "relaxed_in": "r²SCAN", "starting_structure": "a calculated one from the Materials Project"}, "values": {"plasma_frequency_eV": 2.83, "rms_fermi_velocity_1e5_m_per_s": 3.13, "resistivity_times_mean_free_path_1e-16_ohm_m2": 20.9, "lowest_plasma_frequency_eV": 2.33, "highest_plasma_frequency_eV": 3.59, "resistivity_times_mean_free_path_along_best_axis_1e-16_ohm_m2": 13.2, "resistivity_times_mean_free_path_along_worst_axis_1e-16_ohm_m2": 31.8}, "ground_state": {"method": "r²SCAN", "program": "dft", "energy_above_hull_meV_per_atom": 0, "magnetic_order": "none"}, "notes_on_the_results": {"notes": ["The plasma frequency is 3.59 eV along a, 2.39 along b and 2.33 along c, with a root mean square of 2.83. On their own k-mesh, these sums have 0.35 states per eV and atom at the Fermi level.", "The resistivity times λ is 13.2 × 10⁻¹⁶ Ω m² along a, 27.3 along b and 31.8 along c, with a harmonic mean of 20.9."]}, "run_times": {"this_property": ["r²SCAN single point with band energies, 5 runs (12 atoms, 320 k-points): from 9 s (bands at 105 k-points) to 35 s (bands at 630 k-points) on 16 vCPUs (AMD EPYC), summing to 2.1 min.", "BoltzTraP2, band interpolation and Boltzmann transport, 3 runs (12 atoms): from 3 s (6 bands, 105 irreducible k-points) to 5 s (6 bands, 630 irreducible k-points) on 4 vCPUs (AMD EPYC), summing to 12 s.", "Together these used 35 vCPU-minutes."]}}